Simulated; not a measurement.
{"formula": "CsI", "space_group": "Pm-3m", "property": "the electronic and static permittivities, Born charges and optical vibrations at Γ", "method": {"name": "the dielectric response, starting from the crystal as relaxed in HSEsol", "program": "our DFT code", "run_in": "HSEsol", "as_run": ["Our DFT code calculated the response to a field and the vibrations at Γ by perturbation theory in HSEsol, for the relaxed crystal."], "by_quantity": ["birefringence: HSEsol, of the electrons alone, at long wavelengths; in size", "refractive index: HSEsol, of the electrons alone, at long wavelengths"], "in_general": "Perturbation theory gives the electronic permittivity and, except in most magnets, the Born charges. Where it can't take the ground state's functional, another stands in. Harmonic vibrations give the ions' part. Against measurements, r²SCAN's electronic permittivity was typically 5% off (HSE06's 2%), at worst 31% high or 66% low, and the top frequency 3%. Across 120 crystals, r²SCAN's static permittivity was typically 4% off below 20, and 21% above. Our DFT code gives the electrons' response and force constants. A repeat uses VASP. Our own scripts take slopes where runs give only forces or Berry phases, impose symmetry and sum rules, find the modes, and apply Gonze and Lee's formulas."}, "notes": ["Our DFT code calculated the response to a field and the vibrations at Γ by perturbation theory in HSEsol, for the relaxed crystal."], "values": {"electronic_permittivity": 3.22, "static_permittivity": 7.5, "refractive_index": 1.794, "birefringence": 0, "lowest_optical_vibration_at_Γ_in_cm⁻¹": 57, "highest_vibration_at_Γ_without_the_longitudinal_shift_in_cm⁻¹": 57, "highest_vibration_at_Γ_with_the_longitudinal_shift_in_cm⁻¹": 86}, "structure": {"cell": {"a": 4.537}, "sites": [["Cs", "1a", 0, 0, 0], ["I", "1b", 0.5, 0.5, 0.5]], "relaxed_in": "HSEsol", "starting_structure": "a measured one from the Crystallography Open Database"}, "notes_on_the_results": {"notes": ["Electronic permittivity ε∞, with the ions held: 3.22. Well below the gap and above the vibrations, the mean gives a refractive index of 1.794.", "Born charges in e, as means over directions: Cs +1.30, I −1.30.", "Static permittivity, with the ions free and the cell held: 7.50. The ions' part comes from the vibration at 57 cm⁻¹, whose kinetic energy is 51% I and 49% Cs.", "Optical vibrations at Γ, without the longitudinal shift, in cm⁻¹: 57* (×3). Those marked * are infrared-active. With the field that a long polar wave brings, the highest frequency in any direction is 86 cm⁻¹."]}, "run_times": {"this_calculation": ["Our DFT code, HSEsol DFPT Γ-point phonons with their ground state (2 atoms, 5×5×5 k-mesh): 36 s on 16 vCPUs (Intel Xeon).", "Our DFT code, HSEsol single point (2 atoms, 32 k-points): 3 s on 16 vCPUs (Intel Xeon).", "Our DFT code, HSEsol DFPT permittivity and Born charges with their ground state (2 atoms, 32 k-points, 32-point k-mesh for the field's response in a reduced basis, 3×3×3 k-mesh for the exact exchange in that response): 59 s on 16 vCPUs (Intel Xeon).", "Together these used 26 vCPU-minutes."]}}